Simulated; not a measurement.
{"formula": "Na4Pu3ZrS8", "space_group": "R-3m", "property": "orbital make-up of the electronic states", "method": {"name": "r²SCAN, with Löwdin's projections of the states", "program": "our DFT code", "known_error": "In our tests on 61 crystals, our DFT code and VASP agreed within 0.05 eV on a centre and 1 point on a share nine times in ten, but another choice of orbitals often changes a share by 10 to 60% of itself, and typically moves a centre by 0.1 eV, or by 0.3 for an early metal's d and 0.7 for a metal's p."}, "notes": ["Our DFT code projects the states on free atoms' orbitals, made orthogonal by Löwdin's method, and our own script averages over energy, so counts and shares are approximate.", "A shell's centre is the mean energy of the middle 80% of its filled states, over all its element's atoms, and its marks are the means around their 10% and 90% points. Its count includes its share of the bonds, so a formally empty shell has one too.", "Energies are from the Fermi level, and states are counted down to −12 eV, or −17 for Pu 6d, Zr 4d and S 3p. A shell may have gaps between its marks, so its centre is a mean and needn't be a level. Weight in a distant band can pull a mark far out, and the centre too.", "In reality the 5f states of Pu are much changed by spin–orbit coupling and by correlation, which are left out, so their figures are only a rough guide.", "Densities of states are of both spins, and are converged to about 5%, except beside narrow peaks and in dips. Those at the Fermi level are averaged over about 0.1 eV, so beside a steep edge they take in its tail.", "The rest of the states lies in shells that aren't named, such as most elements' outer s, or in no orbital, as between the atoms. Most metals' empty p shells aren't projected on, so their neighbours' counts and shares take in part of that weight.", "The d shell of Pu is wide enough to take in part of the neighbours' states, so its weight in the filled states and at the Fermi level can be too high.", "The remaining notes are on the crystal's structure and ground state.", "A partly filled 5f shell has several states in r²SCAN, and a calculation can end in one that is up to 0.1 eV per atom above the lowest, with another gap and another ranking of the magnetic orders. In our tests, r²SCAN's volumes for metals with moments on plutonium ran from 6% too small to 10% too large.", "The ground state's moments on plutonium are the spins alone, without the orbital moments that spin–orbit coupling brings. The real moments on plutonium, and their order, may be quite different, and in many such metals they vanish.", "DFT can miss strong correlation in the 5f bands of plutonium, so the real states at the Fermi level may be quite different.", "r²SCAN can give a metal moments that are too large, or that the real one lacks, and can choose the wrong order."], "caution": "The crystal's structure or ground state is in some doubt; see the notes after the results.", "values": {"filled_shells": {"Pu 6d": {"electrons_per_atom": 2.0, "centre_eV": null, "lower_mark_eV": null, "upper_mark_eV": -2.9}, "Pu 5f": {"electrons_per_atom": 5.4, "centre_eV": -1.04, "lower_mark_eV": -2.5, "upper_mark_eV": -0.5}, "Zr 4d": {"electrons_per_atom": 2.6, "centre_eV": null, "lower_mark_eV": null, "upper_mark_eV": -1.4}, "S 3p": {"electrons_per_atom": 4.7, "centre_eV": -3.91, "lower_mark_eV": -5.1, "upper_mark_eV": -2.9}}, "states_at_the_fermi_level_per_eV_per_atom": 0.51, "mean_states_per_eV_per_atom_in_ranges_from_the_fermi_level": {"−1.5 to 0 eV": 0.61, "−0.3 to 0 eV": 0.2, "0 to 0.3 eV": 0.49, "0 to 1.5 eV": 0.51}, "shares_at_the_fermi_level_percent": {"Pu 5f": 69, "Zr 4d": 12, "Pu 6d": 11, "S 3p": 5, "the rest": 4}, "states_at_the_fermi_level_per_eV_per_atom_of_its_element": {"Pu 6d": 0.29, "Pu 5f": 1.88, "Zr 4d": 0.96, "S 3p": 0.049}}, "structure": {"cell": {"a": 8.015, "c": 19.784}, "sites": [["Na", "3a", 0, 0, 0], ["Na", "9e", 0.5, 0, 0], ["Pu", "9d", 0.5, 0, 0.5], ["Zr", "3b", 0, 0, 0.5], ["S", "6c", 0, 0, 0.2458], ["S", "18h", 0.1564, 0.8436, 0.5751]], "relaxed_in": "r²SCAN", "starting_structure": "a calculated one from the Alexandria database"}, "ground_state": {"method": "r²SCAN", "program": "our DFT code", "energy_above_hull_meV_per_atom": 15, "magnetic_order": "ferromagnetic", "kind_of_order_is_decided_in_this_method": false}, "notes_on_the_results": {"notes": ["Part of Pu 6d lies far down, among the s bands, which pull its lower mark down to −13.7 eV, and can pull its centre too, which comes out at −5.93 eV, so neither is given as a value.", "Part of Zr 4d lies far down, among the s bands, which pull its lower mark down to −10.1 eV, and can pull its centre too, which comes out at −4.54 eV, so neither is given as a value.", "Within 1.5 eV of the Fermi level the density of states, per eV and atom and averaged over about 0.1 eV, is highest (1.39) at −0.65 eV. It stays above half of that from −0.78 to −0.53 eV. Within 1.5 eV of the Fermi level it is lowest (0.011) at −0.30 eV.", "The remaining notes are on the crystal's structure and ground state.", "The magnetic order is undecided, since the lowest states are too close to rank with confidence.", "Spin–orbit coupling takes the ground state's density of states at the Fermi level from 0.51 to 0.74 per eV per atom. So large a change may come from a sharp peak, and is then unreliable."]}, "run_times": {"this_property": ["Our DFT code, r²SCAN single point with density of states (16 atoms, 6×6×6 k-mesh, 10×10×10 k-mesh for the density of states, spin-polarised): 49 s on 16 vCPUs (AMD EPYC)."]}}